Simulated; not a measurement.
{"formula": "NiAuSb4", "space_group": "P2_1/c", "property": "orbital make-up of the electronic states", "method": {"name": "r²SCAN, with Löwdin's projections of the states", "program": "our DFT code", "known_error": "In our tests on 61 crystals, our DFT code and VASP agreed within 0.05 eV on a centre and 1 point on a share nine times in ten, but another choice of orbitals often changes a share by 10 to 60% of itself, and typically moves a centre by 0.1 eV, or by 0.3 for an early metal's d and 0.7 for a metal's p."}, "notes": ["Our DFT code projects the states on free atoms' orbitals, made orthogonal by Löwdin's method, and our own script averages over energy, so counts and shares are approximate.", "A shell's centre is the mean energy of the middle 80% of its filled states, over all its element's atoms, and its marks are the means around their 10% and 90% points. Its count includes its share of the bonds, so a formally empty shell has one too.", "Energies are from the Fermi level, and states are counted down to −12 eV, or −17 for Sb 5s and Sb 5p. A shell may have gaps between its marks, so its centre is a mean and needn't be a level. Weight in a distant band can pull a mark far out, and the centre too.", "Densities of states are of both spins, and are converged to about 5%, except beside narrow peaks and in dips. Those at the Fermi level are averaged over about 0.1 eV, so beside a steep edge they take in its tail.", "The rest of the states lies in shells that aren't named, such as most elements' outer s, or in no orbital, as between the atoms. Most metals' empty p shells aren't projected on, so their neighbours' counts and shares take in part of that weight.", "These states are calculated without spin–orbit coupling, which would split Au 5d and Sb 5p."], "structure": {"cell": {"a": 6.503, "b": 6.48, "c": 6.489, "beta": 90.29}, "sites": [["Ni", "2a", 0, 0, 0], ["Au", "2d", 0.5, 0, 0.5], ["Sb", "4e", 0.1104, 0.1368, 0.6373], ["Sb", "4e", 0.3563, 0.6168, 0.6165]], "relaxed_in": "r²SCAN", "starting_structure": "a calculated one from the Alexandria database"}, "values": {"filled_shells": {"Ni 3d": {"electrons_per_atom": 8.9, "centre_eV": -2.47, "lower_mark_eV": -3.6, "upper_mark_eV": -1.5}, "Au 5d": {"electrons_per_atom": 9.5, "centre_eV": -5.52, "lower_mark_eV": -6.6, "upper_mark_eV": -4.1}, "Sb 5s": {"electrons_per_atom": 1.8, "centre_eV": -9.45, "lower_mark_eV": -11.7, "upper_mark_eV": -3.9}, "Sb 5p": {"electrons_per_atom": 3.3, "centre_eV": -3.4, "lower_mark_eV": -7.5, "upper_mark_eV": -0.9}}, "states_at_the_fermi_level_per_eV_per_atom": 0.49, "mean_states_per_eV_per_atom_in_ranges_from_the_fermi_level": {"−1.5 to 0 eV": 0.46, "−0.3 to 0 eV": 0.38, "0 to 0.3 eV": 0.46, "0 to 1.5 eV": 0.45}, "shares_at_the_fermi_level_percent": {"Sb 5p": 59, "Ni 3d": 19, "Sb 5s": 11, "Au 5d": 6, "the rest": 6}, "states_at_the_fermi_level_per_eV_per_atom_of_its_element": {"Ni 3d": 0.56, "Au 5d": 0.16, "Sb 5s": 0.077, "Sb 5p": 0.43}}, "ground_state": {"method": "r²SCAN", "program": "our DFT code", "energy_above_hull_meV_per_atom": 11, "magnetic_order": "none"}, "notes_on_the_results": {"notes": ["Within 1.5 eV of the Fermi level the density of states, per eV and atom and averaged over about 0.1 eV, is highest (0.66) at −0.95 eV. Within 1.5 eV of the Fermi level it is lowest (0.23) at −0.40 eV."]}, "run_times": {"this_property": ["Our DFT code, r²SCAN single point with density of states (12 atoms, 6×6×6 k-mesh, 10×10×10 k-mesh for the density of states): 57 s on 16 vCPUs (AMD EPYC)."]}}